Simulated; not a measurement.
{"formula": "Cs3SrMg2Cl9", "space_group": "P-3m1", "property": "spin–orbit splittings at the band edges", "method": {"name": "r²SCAN with spin–orbit coupling", "program": "dft", "known_error": "In our tests on 11 semiconductors with no atom heavier than tellurium, r²SCAN's split-off energies were typically 5% under the measured ones (in Carrier and Wei, arXiv:cond-mat/0403409), while its gaps are usually too narrow, and its spin splittings have had only one test against measurement (Sakano et al., arXiv:1205.3005)."}, "notes": ["The bands, and so the gap, were made self-consistent with spin–orbit coupling, with no atom moved.", "The crystal has an inversion, which with time reversal keeps every level twofold, so no band's spins are split.", "The remaining notes are on the crystal's structure and ground state.", "The gap of a halide in r²SCAN+rVV10 is typically 25 to 35% too narrow, by our tests."], "structure": {"cell": {"a": 7.361, "c": 9.081}, "sites": [["Cs", "1a", 0, 0, 0], ["Cs", "2d", "1/3", "2/3", 0.3286], ["Sr", "1b", 0, 0, 0.5], ["Mg", "2d", "1/3", "2/3", 0.8464], ["Cl", "3e", 0.5, 0, 0], ["Cl", "6i", 0.1766, 0.8234, 0.6842]], "relaxed_in": "r²SCAN+rVV10", "starting_structure": "a calculated one from the Alexandria database"}, "values": {"r²SCAN_gap_without_the_coupling_eV": 5.81, "r²SCAN_gap_with_the_coupling_eV": 5.79, "valence_top_at": "A", "conduction_bottom_at": "Γ", "valence_split_off_energy_eV": 0.065, "valence_spin_splitting_meV": 0, "valence_spin_splitting_coefficient_α_eV_Å": 0, "conduction_spin_splitting_meV": 0, "conduction_spin_splitting_coefficient_α_eV_Å": 0}, "ground_state": {"method": "r²SCAN+rVV10", "program": "dft", "energy_above_hull_meV_per_atom": 13, "magnetic_order": "none"}, "notes_on_the_results": {"notes": ["Without the coupling, the valence edge at A has three levels within 1.0 meV. With it, the second pair of levels there lies under 1 meV lower than the first, and the third 65 meV lower. That fits one threefold level which the crystal field has split, with a split-off energy of 65 meV, though the levels' orbitals weren't examined.", "Without the coupling, the conduction edge isn't a threefold level that lies clear of the other bands, so it gets no split-off energy."]}, "run_times": {"this_property": ["r²SCAN single point, 2 runs (15 atoms): 9 s (18 k-points) and 13 s (100 k-points) on 4 vCPUs (Intel Xeon).", "r²SCAN single point with band energies, 2 runs (15 atoms, 18 k-points): 13 s (bands at 6 k-points) and 23 s (bands at 24 k-points) on 4 vCPUs (Intel Xeon).", "r²SCAN+SOC single point with band energies (15 atoms, 18 k-points, with a search for the band edges over many further k-points): 5 s on 16 vCPUs (AMD EPYC).", "Together these used 5.2 vCPU-minutes."]}}